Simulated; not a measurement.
{"series": "The hop of an interstitial Na in crystals with a gap, at the charge +1", "what_changes": "the host", "about": "These values are gathered from the members' own records, and the series may have further members that aren't given here. A pair of members is compared in the methods that have both. The methods disagree on it if two put it in opposite orders, each by more than any stated margin, and it's otherwise too close to tell if one is within that margin. Signs are counted likewise. A percentage is null where the mean size is within the margin. Agreement between methods doesn't show that they're right.", "quantities": [{"quantity": "the migration volume, in Å³", "methods_and_checks": ["Plane-wave PAW DFT, from supercells' stresses, with each method on its own lattice. This kind missed its check against measurements. The main methods missed five measured migration volumes, all small, by 93% of their mean size on average. Only one was in a host with a gap, germanium, where r²SCAN has the right sign but over twice the size. No saddle's anisotropy was checked. A migration volume can depend on the supercell's size, mostly in oxides and Ge. In r²SCAN a larger supercell changed 13 of 77 migration volumes by over 10% and 0.5 Å³, with a median of 19% among those. Ten of them were among the 32 in oxides, and two among the five in Ge."], "members": [{"member": "3C-SiC", "HSE06": 0.9}, {"member": "4H-SiC", "HSE06": 3.4}, {"member": "In0.5Ga0.5As ordered in (001) planes", "r²SCAN": 3.4, "HSE06": 3.4, "PBEsol": 3.2}, {"member": "SiGe ordered as zinc blende", "r²SCAN": 4.0}, {"member": "anatase TiO2"}, {"member": "bixbyite In2O3"}, {"member": "bixbyite Sc2O3"}, {"member": "bixbyite Y2O3"}, {"member": "crystalline InGaZnO4 with Ga and Zn ordered"}, {"member": "cuprite Cu2O"}, {"member": "diamond", "HSE06": 0.9}, {"member": "fluorite-type CaF2", "r²SCAN": 9.6, "HSE06": 10.9, "PBEsol": 9.7}, {"member": "germanium"}, {"member": "hexagonal La2O3"}, {"member": "monoclinic HfO2", "note": "The atom that moves most is Hf."}, {"member": "monoclinic ZrO2"}, {"member": "orthorhombic Si2N2O"}, {"member": "polar Hf0.5Zr0.5O2 with its cations ordered"}, {"member": "rhombohedral LaAlO3"}, {"member": "rock-salt MgO"}, {"member": "rutile GeO2"}, {"member": "rutile SnO2"}, {"member": "silicon", "r²SCAN": 3.5, "HSE06": 3.4, "PBEsol": 3.2}, {"member": "wurtzite AlN", "r²SCAN": 4.3, "HSE06": 4.2, "PBEsol": 4.2}, {"member": "wurtzite BeO"}, {"member": "wurtzite GaN", "HSE06": 4.7}, {"member": "wurtzite ZnO"}, {"member": "zinc-blende BAs", "r²SCAN": 3.4, "HSE06": 3.2, "PBEsol": 3.2}, {"member": "zinc-blende BN", "r²SCAN": 3.5, "HSE06": 3.5, "PBEsol": 3.2}, {"member": "zinc-blende CdTe", "r²SCAN": 8.5, "HSE06": 8.8, "PBEsol": 7.5}, {"member": "zinc-blende GaAs"}, {"member": "zinc-blende GaP", "r²SCAN": 5.0, "HSE06": 5.0}, {"member": "zinc-blende GaSb", "HSE06": 6.2, "PBEsol": 6.2}, {"member": "zinc-blende InP", "PBEsol": 2.8}, {"member": "zinc-blende ZnS", "r²SCAN": 8.1, "HSE06": 8.7, "PBEsol": 7.5}, {"member": "zinc-blende ZnSe", "r²SCAN": 6.4, "HSE06": 6.7, "PBEsol": 5.9}, {"member": "zinc-blende ZnTe", "r²SCAN": 7.3, "HSE06": 7.6, "PBEsol": 6.5}, {"member": "zircon-type HfSiO4"}, {"member": "zircon-type ZrSiO4"}, {"member": "α-Al2O3"}, {"member": "α-quartz"}, {"member": "β-Ga2O3"}, {"member": "θ-Al2O3", "note": "The atom that moves most is Al."}]}]}